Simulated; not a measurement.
{"film": "amorphous In–Ga–Zn oxide (In:Ga:Zn = 10:1:1)", "defect": "one added H", "method": "Plane-wave PAW DFT in VASP 6.6.1, with the potentials In_d, Ga_d_GW, Zn, O and H, at 450 eV, in a periodic amorphous cell of about 72 metal atoms, made self-consistent at the one k-point (¼, ¼, ¼). Each run begins with a rough one in PBEsol, which in a charged cell gives a BRMIX warning, as it starts from neutral atoms. Every run is a single point at a structure that r²SCAN relaxed in our DFT code, in a cell that a learned potential had quenched. A defect's structure is a minimum from a search about one site. It needn't be the lowest there, nor its charge the stable one. The cell has one defect for about 100 O, and a uniform background cancels any charge. Its O are matched to the perfect film's by the least movement, which also names any vacant site, and a distance from the defect is from the nearest of that site and its H. r²SCAN and LAK are meta-GGAs, and HSE06 is a screened hybrid. A shift is a core electron's binding energy, as XPS sees it, less its element's mean in the perfect cell. An initial-state shift has no hole, and is that of the depth of r²SCAN's 1s level, for the metals too. A shift with the hole comes from the cost in total energy of taking an electron from one atom's O 1s, In 3d, Ga 2p or Zn 2p shell and out of the cell, while the valence electrons relax, without spin, and the atoms and the other core electrons are held. That cost less the 1s level's depth is set against its mean over eight O, or two atoms of that metal, drawn at random from the perfect cell, and the difference is added to the initial-state shift. A defect's cell is aligned with the perfect one on the levels of the half of the atoms that lie furthest from the defect. The atoms described are any hydroxyl's O, the nearest metal to any H on metal and, where electrons are trapped, the nearby metal or pair of metals whose spheres gain most s electrons in r²SCAN. Beside an H, those must also match the metals that hold the electrons in our DFT code. If that leaves no O or no metal, the most changed one is added, which is that within 4 Å whose 1s level the defect moves most, up or down. In, Ga and Zn count as bonded to O within 2.65, 2.35 and 2.5 Å, and to H within 2.45, 2.2 and 2.25, and H to O within 1.3.", "film's_making": "The film is modelled by 7 cubic, periodic and stoichiometric cells of 177 atoms, with no surface and no hydrogen of their own. A learned potential cooled each from a melt, at 30 K/ps from 1,900 to 700 K, at no pressure. Most compositions were cooled more slowly, but those like this one then tend to crystallise. 1 more of this film's cells was dropped for beginning to crystallise. r²SCAN relaxed the cells to zero pressure, though a cube keeps a shear stress of about 1 GPa, and aged them: it put a vacancy (neutral, and +2) or a proton at each O, or a hydride beside each metal atom, relaxed, undid that and relaxed again, and kept any form that was over 0.04 eV lower with no O–O or metal–metal bond. A wider search can still find lower ones. A sputtered or ALD film isn't made so, and its structure may differ.", "known_errors": "An initial-state shift can have the wrong sign beside a defect: in our first 450 or so defects, r²SCAN's hole added 0.4 to 1.0 eV at a hydroxyl, and took 0.3 to 1.0 eV from a metal with trapped electrons, 0.2 ± 0.1 from a hydride's metal and 0.1 ± 0.2 from an O beside a vacancy. Beside a charged defect that was alone, with no free carriers, the shifts would be roughly 0.2 eV higher for each positive charge and lower for each negative one, which can be 100% of them, and that isn't added. The few drawn atoms leave the zero of the shifts with a hole unsure by about 0.04 eV, or 8% of a shift of 0.5 eV. In five defects' cells, a cutoff of 600 eV or four k-points moved r²SCAN's shifts by at most 0.01 eV, or 2% of their mean size. Between gases, such shifts were within about 5% of those of PySCF with all electrons, though each metal had only two or three gases. No larger cell was tried, and no second code has repeated a film.", "lab_check": "Against hydroxyls' measured O 1s shifts in eight crystalline hydroxides and oxyhydroxides, r²SCAN's were 14% (0.16 eV) off on average, mostly too small, which passes our bar of 25%. LAK's and HSE06's were 12% off. In amorphous InGaZnO₄, ZnGa₂O₄ and ZnAl₂O₄, seven separations of O 1s from a metal's line, less the same in that metal's own oxide, were 92% (0.23 eV) off in r²SCAN, which misses that bar, though the sources themselves scatter by 0.1 to 0.3 eV. The shifts of metal–metal bonds in GaSe and InSe had the right sign and were 33% too small, but are too few for a test. No shift at a vacancy or a hydride was checked.", "series": "XPS shifts: added H atoms in amorphous In–Ga–Zn oxide (In:Ga:Zn = 10:1:1)", "cell": {"name": "cell 4, site 117", "atoms_with_no_defect": "In60 Ga6 Zn6 O105", "side_Å": 13.36, "film's_density_g/cm³": 6.57}, "charge": "+1", "hydrogen_is": "a hydroxyl", "atoms_within_4_Å_of_the_defect_or_described_below,_by_their_numbers_in_this_cell,_xyz_in_Å": "H 177: 0.00 0.00 0.00; O 151: -0.69 -0.23 -0.66; O 117: 1.47 1.12 0.63; O 93: 1.68 -1.87 0.07; In 44: -0.57 1.57 -1.89; In 35: -0.19 -2.53 -0.77; Zn 69: -2.58 -0.64 0.11; In 59: 0.29 2.60 1.35; O 174: -0.74 2.95 -0.37; O 109: -1.93 -2.41 0.38; In 51: 2.64 -0.29 1.69; O 98: 0.96 -0.80 2.97; O 112: -0.92 1.63 2.66; O 79: 1.44 1.72 -2.36; O 72: 0.91 -2.05 -2.67; In 33: 2.86 1.82 -0.88; In 10: 2.73 -1.44 -1.69; O 108: -3.41 0.99 0.79; Ga 61: -0.45 0.12 3.61; O 89: 3.69 -0.04 -0.25; O 162: -2.99 1.57 -1.85; O 102: -0.92 0.79 -3.75", "atoms": [{"line": "O 1s of atom 151", "is": "a hydroxyl's O", "neighbours_(and_how_many_O_each_metal_has)": "Zn at 2.08 Å (4 O), In at 2.18 Å (5 O), In at 2.35 Å (6 O); H at 0.985 Å", "from_the_defect_Å": 0.99, "in_the_perfect_film": "Zn at 1.93 Å (4 O), In at 2.01 Å (4 O), In at 2.08 Å (6 O)", "moved_from_there_Å": 0.6, "initial-state_shift_in_r²SCAN_eV": 1.07, "of_which_the_change_from_the_perfect_film_eV": 1.57, "shift_with_the_hole_eV": {"r²SCAN": 1.9, "LAK": 2.03, "HSE06": 1.93}}, {"line": "Zn 2p of atom 69", "is": "the most changed metal within 4 Å", "neighbours": "O at 1.91, 1.96, 2.02 and 2.08 Å; nearest metal In at 3.06 Å", "from_the_defect_Å": 2.66, "in_the_perfect_film": "O at 1.93, 1.94, 1.99 and 2.01 Å; nearest metal In at 3.05 Å", "moved_from_there_Å": 0.09, "initial-state_shift_in_r²SCAN_eV": 0.45, "of_which_the_change_from_the_perfect_film_eV": 0.72, "shift_with_the_hole_eV": {"r²SCAN": 0.5, "LAK": 0.51, "HSE06": 0.55}}], "other_atoms_within_4_Å": {"columns": "the atom (and its neighbours), its distance from the defect in Å, its initial-state shift in r²SCAN, and the change in that from the perfect film, in eV", "rows": ["O 117 (In3) 1.95 -0.06 0.14", "O 93 (In4) 2.52 0.15 0.09", "In 44 (5 O, was 4 O) 2.52 0.21 0.30", "In 35 (6 O) 2.65 0.12 0.43", "In 59 (4 O) 2.94 0.16 0.05", "O 174 (In3) 3.06 0.30 0.04", "O 109 (In2Zn) 3.11 0.03 0.50", "In 51 (6 O) 3.15 -0.01 0.05", "O 98 (In2Ga) 3.22 -0.07 0.03", "O 112 (In2Ga) 3.25 0.19 0.04", "O 79 (In3) 3.26 0.01 0.00", "O 72 (In4) 3.49 0.46 0.21", "In 33 (5 O) 3.51 -0.07 0.11", "In 10 (5 O) 3.51 0.16 0.09", "O 108 (In3Zn) 3.64 0.44 0.30", "Ga 61 (4 O) 3.64 -0.16 0.03", "O 89 (In3Zn) 3.70 0.11 0.06", "O 162 (In4, was In3) 3.85 0.11 0.34", "O 102 (In3Zn) 3.94 0.49 0.11"]}, "initial-state_shifts_in_r²SCAN_of_the_cell's_104_O_other_than_a_hydroxyl's": {"mean_change_from_the_perfect_film_of_the_12_within_4_Å_eV": 0.15, "greatest_eV": {"here": 0.86, "at_the_same_sites_in_the_perfect_film": 0.85}, "number_over_+0.8_eV": {"here": 1, "at_the_same_sites_in_the_perfect_film": 1}}, "rough_addition_to_the_shifts_beside_the_defect_if_it_were_alone,_with_no_background_or_free_carriers,_as_a_point_charge_in_the_film's_calculated_static_permittivity_eV": 0.17, "mean_seconds_for_one_hole_on_16_vCPUs,_with_the_last_two_starting_from_r²SCAN's_orbitals": {"the start in PBEsol": 319, "r²SCAN": 474, "LAK": 532, "HSE06": 3008}, "run_times": ["r²SCAN ground state, with core levels and field gradients, in VASP, 2 runs (177 to 178 atoms): 661 to 850 s each on 16 vCPUs (AMD EPYC, Intel Xeon).", "single points with a core hole in r²SCAN, then LAK, then HSE06, in VASP, 2 runs (178 atoms): 4,013 to 4,655 s each on 16 vCPUs (Intel Xeon).", "LAK ground state, with core levels and field gradients, in VASP (178 atoms): 780 s on 16 vCPUs (AMD EPYC).", "HSE06 ground state, with core levels and field gradients, in VASP (178 atoms): 4,600 s on 16 vCPUs (AMD EPYC)."]}